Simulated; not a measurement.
{"formula": "AlGeO3", "space_group": "P-31m", "property": "lattice thermal conductivity", "of": {"temperature_K": 600}, "method": {"name": "the phonons' Boltzmann equation with three-phonon, four-phonon and isotope scattering, and wave-like tunnelling between branches, on forces from r²SCAN", "program": "The DFT code, phono3py 4.13 and FourPhonon 1.3, with our own scripts for the force constants", "known_error": "In our test of r²SCAN near 300 K on 44 crystals that are bonded in three dimensions, it lay typically 13% above single crystals' measured values and 50% above polycrystals', and one in ten was off by a factor of 2."}, "notes": ["The crystal is taken as perfectly ordered, and any mixing of its elements on one kind of site, as in a solid solution, would usually lower the conductivity, and greatly if their masses differ widely.", "The conductivity is a mean over directions, for the perfect lattice as it is at 0 K, whether or not that survives to this temperature.", "The force constants were fitted to the forces in 96 randomly displaced supercells, with Born charges found by perturbation theory with r²SCAN.", "The strongest bonds set the cubic forces' share, which says little of a loosely held atom.", "The carriers' medians are weighted by the heat that each mode carries, and that of the free path needn't be the product of the other two. These medians follow whichever modes still carry the heat, so more scattering can raise them.", "Branches are counted from the lowest at each wavevector.", "The phonons' mesh has 1,089 wavevectors, and a listed mode's share of the heat is that of all its equivalent wavevectors together. The modes nearest Γ also stand for the longer waves that the mesh misses, so their shares, and those of the lowest frequencies, depend on the mesh.", "Tunnelling between branches is in the conductivity, and is left out of the shares of the heat and of the medians.", "The grains' walls are taken to scatter every phonon. The values by axis within one grain have the bulk crystal's tunnelling.", "Wavevectors q are in the reciprocal axes of the conventional cell.", "The remaining notes are on the crystal's structure and ground state.", "The gap in r²SCAN is typically 20 to 30% too narrow, by our tests."], "values": {"conductivity_W_per_m_K": 18, "conductivity_by_axis_W_per_m_K": {"a": 20, "b": 20, "c": 13}, "isotopically_pure_conductivity_W_per_m_K": 18, "conductivity_in_100_nm_grains_W_per_m_K": 9.9, "conductivity_by_axis_within_one_100_nm_grain_W_per_m_K": {"a": 12, "b": 12, "c": 5.1}, "frequency_below_which_heat_is_carried_in_100_nm_grains_cm-1": {"50%": 121, "90%": 331}, "percent_of_heat_by_the_lowest_three_branches_in_100_nm_grains": 78, "lattice_thermal_diffusivity_mm2_per_s": 5.6, "isochoric_heat_capacity_MJ_per_m3_K": 3.18, "heat_carriers": {"median_free_path_nm": 72, "median_speed_km_per_s": 4.6, "median_lifetime_ps": 14, "percent_of_heat_capacity_that_carries_half_the_heat": 0.69}, "frequency_below_which_heat_is_carried_cm-1": {"50%": 80, "90%": 238}, "percent_of_heat_by_frequency_cm-1": {"0 to 50": 25, "50 to 100": 35, "100 to 150": 20, "150 to 200": 9, "200 to 250": 3, "250 to 300": 2, "300 to 350": 3, "over 350": 5}, "percent_of_heat_by_branch": {"1": 30, "2": 31, "3": 27, "4": 0, "5": 1, "6": 1, "7 to 30": 10}, "modes_that_carry_the_most_heat": [{"branch": 2, "at": "q = (1/11, 0, 1/9)", "equivalent_wavevectors": 12, "frequency_cm-1": 44, "speed_km_per_s": 4.8, "lifetime_ps": 75, "percent_of_heat": 5.9}, {"branch": 3, "at": "q = (1/11, 0, 1/9)", "equivalent_wavevectors": 12, "frequency_cm-1": 72, "speed_km_per_s": 7.8, "lifetime_ps": 23, "percent_of_heat": 5.0}, {"branch": 3, "at": "q = (1/11, 0, 0)", "equivalent_wavevectors": 6, "frequency_cm-1": 64, "speed_km_per_s": 8.7, "lifetime_ps": 28, "percent_of_heat": 4.4}, {"branch": 1, "at": "q = (1/11, 0, 1/9)", "equivalent_wavevectors": 12, "frequency_cm-1": 43, "speed_km_per_s": 5.3, "lifetime_ps": 39, "percent_of_heat": 3.9}, {"branch": 1, "at": "q = (1/11, 0, 0)", "equivalent_wavevectors": 6, "frequency_cm-1": 24, "speed_km_per_s": 3.4, "lifetime_ps": 130, "percent_of_heat": 3.3}, {"branch": 2, "at": "q = (1/11, 0, 0)", "equivalent_wavevectors": 6, "frequency_cm-1": 40, "speed_km_per_s": 5.5, "lifetime_ps": 48, "percent_of_heat": 3.0}, {"branch": 3, "at": "q = (0, 0, 1/9)", "equivalent_wavevectors": 2, "frequency_cm-1": 45, "speed_km_per_s": 7.0, "lifetime_ps": 94, "percent_of_heat": 3.0}, {"branch": 2, "at": "q = (1/11, 0, 2/9)", "equivalent_wavevectors": 12, "frequency_cm-1": 67, "speed_km_per_s": 5.1, "lifetime_ps": 32, "percent_of_heat": 2.3}], "heat_capacity_weighted_anharmonic_linewidth_percent_of_frequency": 1.5, "cubic_forces_at_classical_thermal_displacements_percent_of_harmonic": 18, "four_phonon_percent_of_heat_carrying_phonons_scattering": 4, "tunnelling_percent_of_conductivity": 3}, "structure": {"cell": {"a": 4.822, "c": 5.785}, "sites": [["Al", "2c", "1/3", "2/3", 0], ["Ge", "2e", 0, 0, 0.2916], ["O", "6k", 0.3446, 0, 0.1798]], "relaxed_in": "r²SCAN", "starting_structure": "a calculated one from the Open Quantum Materials Database"}, "ground_state": {"method": "r²SCAN", "program": "dft", "energy_above_hull_meV_per_atom": 19, "magnetic_order": "none"}, "notes_on_the_results": {"notes": ["The conductivity would be 4% higher without four-phonon scattering, and unchanged in the relaxation-time approximation.", "Our own correction for the longest sound waves, which phono3py's mesh samples poorly, gives 13% of the conductivity.", "Tunnelling isn't calculated again for the mean values without four-phonon scattering, with one isotope of each element and in grains, but is held at 0.52 W/(m K).", "By the fitted force constants, the lowest optical mode at Γ is 203 cm⁻¹, moving the atoms mostly perpendicular to c, with 72% of its kinetic energy on Ge and 28% on O; and the lowest mode of the waves that double the cell, at A, is 61 cm⁻¹, moving the atoms mostly perpendicular to c, with 45% of its kinetic energy on Ge, 35% on O and 20% on Al.", "A separate calculation of its harmonic spectrum, by frozen waves, found no imaginary mode at its own wavevectors."]}, "run_times": {"this_property": ["Drawing of randomly displaced supercells: 1 s on 4 vCPUs (AMD EPYC).", "r²SCAN single point, 98 runs: from 10 s (30 atoms, 12 k-points) to 30 s (50 atoms, 2×2×2 k-mesh) on 4 vCPUs (AMD EPYC), summing to 30 min.", "r²SCAN single point, 2 runs (50 atoms, 12 k-points): 10 to 11 s each on 16 vCPUs (AMD EPYC).", "r²SCAN DFPT permittivity and Born charges with their ground state (10 atoms, 81 k-points, further k-points of its own for the field's response): 15 s on 4 vCPUs (Intel Xeon 6975P-C).", "phono3py and FourPhonon, phonon Boltzmann transport with three-phonon scattering and randomly sampled four-phonon processes, after a fit of force constants to given forces (10 atoms, 1,089 three-phonon q-points): 4.1 min on 16 vCPUs (Intel Xeon).", "Together these used 3.2 vCPU-hours."]}}